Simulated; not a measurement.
{"series": "the reactions of one O vacancy (at O109, a vacancy of O) in a stack of amorphous Al₂O₃ on amorphous InGaZn₄O₇, by the reagent", "what_changes": "the reagent", "about": "These values are gathered from the members' own records, and the series may have further members that aren't given here. A pair of members is compared in the methods that have both. The methods disagree on it if two put it in opposite orders, each by more than any stated margin, and it's otherwise too close to tell if one is within that margin. Signs are counted likewise. A percentage is null where the mean size is within the margin. Agreement between methods doesn't show that they're right.", "quantities": [{"quantity": "the barrier from the start, in eV", "methods_and_checks": [{"for": ["H that leaves", "a proton that strips its H"], "about": "Plane-wave PAW DFT, with waves that fade out about a cutoff of 510 eV and end at 561, the one k-point (¼, ¼, ¼) and 0.01 eV of Gaussian smearing. A learned potential proposed each route, and r²SCAN and HSE06 each relaxed its ends and its elastic band, unless a member's note says otherwise. The other hybrids are single points on HSE06's path, and the other functionals on r²SCAN's. Each member has its own lowest route, so the partner atoms can differ, as well as what the series changes. A route has a start and an end. Each is this route's own local minimum, with the reactants or the products side by side, and their lowest form can lie well under it. Against 10 measured activation energies of H₂'s reaction with dangling bonds and of the H's loss, with zero-point terms, HSE06 was 0.35 eV off on average (16% of their size). That missed our marks, but beat predicting no change between like cases. The others' mean misses were: HISS 0.36 eV (17%), r²SCAN 0.39 eV (18%). At the Si and Ge of a channel, its barriers counted from H₂ in the gas were on average 0.33 eV too low (21%), and its energies to free an H atom 0.48 eV too high (18%). Some of the measured barriers count from H₂ dissolved in the oxide, which could move that first error by 0.1 eV (6%) either way. Those are all in Si, SiGe, SiC or SiO₂, and no other material's, passivant's or step's energy was checked."}, {"for": ["H₂"], "about": "Plane-wave PAW DFT, with waves that fade out about a cutoff of 510 eV and end at 561, the one k-point (¼, ¼, ¼) and 0.01 eV of Gaussian smearing. A learned potential proposed each route, and r²SCAN and HSE06 each relaxed its ends and its elastic band, unless a member's note says otherwise. The other hybrids are single points on HSE06's path, and the other functionals on r²SCAN's. Each member has its own lowest route, so the partner atoms can differ, as well as what the series changes. A route has a start and an end. Each is this route's own local minimum, with the reactants or the products side by side, and their lowest form can lie well under it. A site alone was relaxed once from the clean stack's structure, with no search for lower forms. Against 10 measured activation energies of H₂'s reaction with dangling bonds and of the H's loss, with zero-point terms, HSE06 was 0.35 eV off on average (16% of their size). That missed our marks, but beat predicting no change between like cases. The others' mean misses were: HISS 0.36 eV (17%), r²SCAN 0.39 eV (18%). At the Si and Ge of a channel, its barriers counted from H₂ in the gas were on average 0.33 eV too low (21%), and its energies to free an H atom 0.48 eV too high (18%). Some of the measured barriers count from H₂ dissolved in the oxide, which could move that first error by 0.1 eV (6%) either way. Those are all in Si, SiGe, SiC or SiO₂, and no other material's, passivant's or step's energy was checked."}], "members": [{"member": "H that leaves", "note": "The step is H in the O vacancy → the vacancy + H on a nearby anion, in a cell of charge +1. The two paths differ in whether In20–Al189 changes, so some of the functionals' spread may come from that.", "HSE06": 1.29, "HISS": 1.41, "r²SCAN": 1.32}, {"member": "H₂", "note": "The step is the O vacancy + H₂ → 2 H on its cations. In HSE06 and r²SCAN the start's H₂ is stretched, so it is bound to the site and not free. In r²SCAN another route's end, with the products placed otherwise, lies 0.14 eV under this one's, so the barrier from there is that much higher. The two paths differ in whether Zn47–O139 changes, so some of the functionals' spread may come from that.", "HSE06": 0.5, "HISS": 0.61, "r²SCAN": 0.38, "r²SCAN+rVV10": 0.38, "RPBE": 0.38}, {"member": "a proton that strips its H", "note": "The step is H in the O vacancy + H on a nearby anion → the vacancy + H₂, in a cell of charge +2. In HSE06 the path passes a well of at least 0.22 eV, so it is more than one step, and only one of its tops was climbed. In r²SCAN the program warned that an end may lie above its minimum, which would make the barrier from it too low. In r²SCAN the path from the end has to climb at least 0.26 eV out of a well past the top, which is more than its barrier. So no rate is given that way. In r²SCAN the path passes a well of at least 0.26 eV, so it is more than one step, and only one of its tops was climbed. The two paths differ in whether Zn42–O224 and Zn64–O90 change, so some of the functionals' spread may come from that.", "HSE06": 0.88, "HISS": 0.95, "r²SCAN": 0.83}], "agreement": {"margin": 0.05, "all methods": {"on_each_member's_sign": {"agree": 3, "disagree": 0}, "on_each_pair's_order": {"agree": 3, "disagree": 0}}, "HISS against HSE06": {"on_each_member's_sign": {"agree": 3, "disagree": 0}, "on_each_pair's_order": {"agree": 3, "disagree": 0}, "mean_difference": 0.1, "mean_absolute_difference_as_percent_of_the_mean_size": 11.2, "mean_absolute_difference_in_changes_between_members_as_percent_of_their_mean_size": 6.3}, "r²SCAN against HSE06": {"on_each_member's_sign": {"agree": 3, "disagree": 0}, "on_each_pair's_order": {"agree": 3, "disagree": 0}, "mean_difference": -0.0467, "mean_absolute_difference_as_percent_of_the_mean_size": 7.5, "mean_absolute_difference_in_changes_between_members_as_percent_of_their_mean_size": 19.0}}}, {"quantity": "the reverse barrier, in eV", "methods_and_checks": [{"for": ["H that leaves", "a proton that strips its H"], "about": "Plane-wave PAW DFT, with waves that fade out about a cutoff of 510 eV and end at 561, the one k-point (¼, ¼, ¼) and 0.01 eV of Gaussian smearing. A learned potential proposed each route, and r²SCAN and HSE06 each relaxed its ends and its elastic band, unless a member's note says otherwise. The other hybrids are single points on HSE06's path, and the other functionals on r²SCAN's. Each member has its own lowest route, so the partner atoms can differ, as well as what the series changes. A route has a start and an end. Each is this route's own local minimum, with the reactants or the products side by side, and their lowest form can lie well under it. Against 10 measured activation energies of H₂'s reaction with dangling bonds and of the H's loss, with zero-point terms, HSE06 was 0.35 eV off on average (16% of their size). That missed our marks, but beat predicting no change between like cases. The others' mean misses were: HISS 0.36 eV (17%), r²SCAN 0.39 eV (18%). At the Si and Ge of a channel, its barriers counted from H₂ in the gas were on average 0.33 eV too low (21%), and its energies to free an H atom 0.48 eV too high (18%). Some of the measured barriers count from H₂ dissolved in the oxide, which could move that first error by 0.1 eV (6%) either way. Those are all in Si, SiGe, SiC or SiO₂, and no other material's, passivant's or step's energy was checked."}, {"for": ["H₂"], "about": "Plane-wave PAW DFT, with waves that fade out about a cutoff of 510 eV and end at 561, the one k-point (¼, ¼, ¼) and 0.01 eV of Gaussian smearing. A learned potential proposed each route, and r²SCAN and HSE06 each relaxed its ends and its elastic band, unless a member's note says otherwise. The other hybrids are single points on HSE06's path, and the other functionals on r²SCAN's. Each member has its own lowest route, so the partner atoms can differ, as well as what the series changes. A route has a start and an end. Each is this route's own local minimum, with the reactants or the products side by side, and their lowest form can lie well under it. A site alone was relaxed once from the clean stack's structure, with no search for lower forms. Against 10 measured activation energies of H₂'s reaction with dangling bonds and of the H's loss, with zero-point terms, HSE06 was 0.35 eV off on average (16% of their size). That missed our marks, but beat predicting no change between like cases. The others' mean misses were: HISS 0.36 eV (17%), r²SCAN 0.39 eV (18%). At the Si and Ge of a channel, its barriers counted from H₂ in the gas were on average 0.33 eV too low (21%), and its energies to free an H atom 0.48 eV too high (18%). Some of the measured barriers count from H₂ dissolved in the oxide, which could move that first error by 0.1 eV (6%) either way. Those are all in Si, SiGe, SiC or SiO₂, and no other material's, passivant's or step's energy was checked."}], "members": [{"member": "H that leaves", "note": "The step is H in the O vacancy → the vacancy + H on a nearby anion, in a cell of charge +1. The two paths differ in whether In20–Al189 changes, so some of the functionals' spread may come from that.", "HSE06": 0.75, "HISS": 0.79, "r²SCAN": 0.63}, {"member": "H₂", "note": "The step is the O vacancy + H₂ → 2 H on its cations. In HSE06 and r²SCAN the start's H₂ is stretched, so it is bound to the site and not free. In r²SCAN another route's end, with the products placed otherwise, lies 0.14 eV under this one's, so the barrier from there is that much higher. The two paths differ in whether Zn47–O139 changes, so some of the functionals' spread may come from that.", "HSE06": 1.21, "HISS": 1.44, "r²SCAN": 1.15, "r²SCAN+rVV10": 1.14, "RPBE": 0.97}, {"member": "a proton that strips its H", "note": "The step is H in the O vacancy + H on a nearby anion → the vacancy + H₂, in a cell of charge +2. In HSE06 the path passes a well of at least 0.22 eV, so it is more than one step, and only one of its tops was climbed. In r²SCAN the program warned that an end may lie above its minimum, which would make the barrier from it too low. In r²SCAN the path from the end has to climb at least 0.26 eV out of a well past the top, which is more than its barrier. So no rate is given that way. In r²SCAN the path passes a well of at least 0.26 eV, so it is more than one step, and only one of its tops was climbed. The two paths differ in whether Zn42–O224 and Zn64–O90 change, so some of the functionals' spread may come from that.", "HSE06": 0.12, "HISS": 0.22, "r²SCAN": 0.08}], "agreement": {"margin": 0.05, "all methods": {"on_each_member's_sign": {"agree": 3, "disagree": 0}, "on_each_pair's_order": {"agree": 3, "disagree": 0}}, "HISS against HSE06": {"on_each_member's_sign": {"agree": 3, "disagree": 0}, "on_each_pair's_order": {"agree": 3, "disagree": 0}, "mean_difference": 0.123, "mean_absolute_difference_as_percent_of_the_mean_size": 17.8, "mean_absolute_difference_in_changes_between_members_as_percent_of_their_mean_size": 17.4}, "r²SCAN against HSE06": {"on_each_member's_sign": {"agree": 3, "disagree": 0}, "on_each_pair's_order": {"agree": 3, "disagree": 0}, "mean_difference": -0.0733, "mean_absolute_difference_as_percent_of_the_mean_size": 10.6, "mean_absolute_difference_in_changes_between_members_as_percent_of_their_mean_size": 7.3}}}, {"quantity": "the reaction energy, in eV", "methods_and_checks": [{"for": ["H that leaves", "a proton that strips its H"], "about": "Plane-wave PAW DFT, with waves that fade out about a cutoff of 510 eV and end at 561, the one k-point (¼, ¼, ¼) and 0.01 eV of Gaussian smearing. A learned potential proposed each route, and r²SCAN and HSE06 each relaxed its ends and its elastic band, unless a member's note says otherwise. The other hybrids are single points on HSE06's path, and the other functionals on r²SCAN's. Each member has its own lowest route, so the partner atoms can differ, as well as what the series changes. A route has a start and an end. Each is this route's own local minimum, with the reactants or the products side by side, and their lowest form can lie well under it. Against 10 measured activation energies of H₂'s reaction with dangling bonds and of the H's loss, with zero-point terms, HSE06 was 0.35 eV off on average (16% of their size). That missed our marks, but beat predicting no change between like cases. The others' mean misses were: HISS 0.36 eV (17%), r²SCAN 0.39 eV (18%). At the Si and Ge of a channel, its barriers counted from H₂ in the gas were on average 0.33 eV too low (21%), and its energies to free an H atom 0.48 eV too high (18%). Some of the measured barriers count from H₂ dissolved in the oxide, which could move that first error by 0.1 eV (6%) either way. Those are all in Si, SiGe, SiC or SiO₂, and no other material's, passivant's or step's energy was checked."}, {"for": ["H₂"], "about": "Plane-wave PAW DFT, with waves that fade out about a cutoff of 510 eV and end at 561, the one k-point (¼, ¼, ¼) and 0.01 eV of Gaussian smearing. A learned potential proposed each route, and r²SCAN and HSE06 each relaxed its ends and its elastic band, unless a member's note says otherwise. The other hybrids are single points on HSE06's path, and the other functionals on r²SCAN's. Each member has its own lowest route, so the partner atoms can differ, as well as what the series changes. A route has a start and an end. Each is this route's own local minimum, with the reactants or the products side by side, and their lowest form can lie well under it. A site alone was relaxed once from the clean stack's structure, with no search for lower forms. Against 10 measured activation energies of H₂'s reaction with dangling bonds and of the H's loss, with zero-point terms, HSE06 was 0.35 eV off on average (16% of their size). That missed our marks, but beat predicting no change between like cases. The others' mean misses were: HISS 0.36 eV (17%), r²SCAN 0.39 eV (18%). At the Si and Ge of a channel, its barriers counted from H₂ in the gas were on average 0.33 eV too low (21%), and its energies to free an H atom 0.48 eV too high (18%). Some of the measured barriers count from H₂ dissolved in the oxide, which could move that first error by 0.1 eV (6%) either way. Those are all in Si, SiGe, SiC or SiO₂, and no other material's, passivant's or step's energy was checked."}], "members": [{"member": "H that leaves", "note": "The step is H in the O vacancy → the vacancy + H on a nearby anion, in a cell of charge +1. The two paths differ in whether In20–Al189 changes, so some of the functionals' spread may come from that.", "HSE06": 0.54, "HISS": 0.62, "r²SCAN": 0.69}, {"member": "H₂", "note": "The step is the O vacancy + H₂ → 2 H on its cations. In HSE06 and r²SCAN the start's H₂ is stretched, so it is bound to the site and not free. In r²SCAN another route's end, with the products placed otherwise, lies 0.14 eV under this one's, so the barrier from there is that much higher. The two paths differ in whether Zn47–O139 changes, so some of the functionals' spread may come from that.", "HSE06": -0.71, "HISS": -0.83, "r²SCAN": -0.77, "r²SCAN+rVV10": -0.76, "RPBE": -0.59}, {"member": "a proton that strips its H", "note": "The step is H in the O vacancy + H on a nearby anion → the vacancy + H₂, in a cell of charge +2. In HSE06 the path passes a well of at least 0.22 eV, so it is more than one step, and only one of its tops was climbed. In r²SCAN the program warned that an end may lie above its minimum, which would make the barrier from it too low. In r²SCAN the path from the end has to climb at least 0.26 eV out of a well past the top, which is more than its barrier. So no rate is given that way. In r²SCAN the path passes a well of at least 0.26 eV, so it is more than one step, and only one of its tops was climbed. The two paths differ in whether Zn42–O224 and Zn64–O90 change, so some of the functionals' spread may come from that.", "HSE06": 0.76, "HISS": 0.73, "r²SCAN": 0.75}], "agreement": {"margin": 0.05, "all methods": {"on_each_member's_sign": {"agree": 3, "disagree": 0}, "on_each_pair's_order": {"agree": 3, "disagree": 0}}, "HISS against HSE06": {"on_each_member's_sign": {"agree": 3, "disagree": 0}, "on_each_pair's_order": {"agree": 3, "disagree": 0}, "mean_difference": -0.0233, "mean_absolute_difference_as_percent_of_the_mean_size": 11.4, "mean_absolute_difference_in_changes_between_members_as_percent_of_their_mean_size": 13.6}, "r²SCAN against HSE06": {"on_each_member's_sign": {"agree": 3, "disagree": 0}, "on_each_pair's_order": {"agree": 3, "disagree": 0}, "mean_difference": 0.0267, "mean_absolute_difference_as_percent_of_the_mean_size": 10.9, "mean_absolute_difference_in_changes_between_members_as_percent_of_their_mean_size": 14.3}}}]}